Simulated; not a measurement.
{"formula": "KNaS2O7", "space_group": "P-1", "property": "elastic stiffness", "method": {"name": "r²SCAN, from the stresses under strains of about 1% with the atoms relaxed, at 0 K", "program": "dft", "known_error": "In our tests of r²SCAN on semiconductors and insulators without moments, the bulk modulus was typically 6% from the measured one (167 crystals), and the shear modulus 4%, mostly too high (57)."}, "notes": ["The constants are the independent ones, in Voigt's notation, with x along a and y in the plane of a and b.", "The first three moduli are a polycrystal's, as Hill's means of Reuss's and Voigt's bounds, and they give the sound speeds and the Debye temperature. The hydrostatic bulk modulus is a single crystal's, in the limit of zero pressure. The minimum conductivity is Cahill's estimate of what vibrations alone would carry in the same solid fully disordered, at high temperature, and isn't the crystal's.", "An elastically stable crystal can still have unstable vibrations.", "The remaining notes are on the crystal's structure and ground state.", "The gap in r²SCAN is typically 20 to 30% too narrow, by our tests."], "structure": {"cell": {"a": 5.887, "b": 7.161, "c": 7.41, "alpha": 100.98, "beta": 90.63, "gamma": 95.45}, "sites": [["K", "2i", 0.2179, 0.2778, 0.4333], ["Na", "2i", 0.1952, 0.1516, 0.9003], ["S", "2i", 0.2808, 0.671, 0.9039], ["S", "2i", 0.2982, 0.7787, 0.3067], ["O", "2i", 0.1087, 0.8953, 0.3085], ["O", "2i", 0.1073, 0.8019, 0.8943], ["O", "2i", 0.2266, 0.4815, 0.7964], ["O", "2i", 0.2804, 0.6544, 0.4394], ["O", "2i", 0.2682, 0.6217, 0.1126], ["O", "2i", 0.4804, 0.1154, 0.6952], ["O", "2i", 0.4898, 0.2436, 0.1134]], "relaxed_in": "r²SCAN", "starting_structure": "a calculated one from the Materials Project"}, "values": {"bulk_modulus_GPa": 26.9, "shear_modulus_GPa": 12.8, "young_modulus_GPa": 33.1, "poisson_ratio": 0.3, "elastically_stable": true, "elastic_constants_GPa": {"C11": 64.6, "C12": 17.9, "C13": 12.2, "C22": 52.4, "C23": 12.7, "C33": 48.3, "C44": 10.0, "C55": 11.4, "C66": 8.7, "C14": -0.4, "C15": -0.2, "C16": -1.2, "C24": 2.4, "C25": 2.3, "C26": -2.0, "C34": 4.8, "C35": -4.7, "C36": -0.1, "C45": -0.1, "C46": 1.5, "C56": -2.2}, "density_g_per_cm3": 2.59, "hydrostatic_bulk_modulus_GPa": 26.0, "bulk_modulus_bounds_GPa": [26.0, 27.9], "shear_modulus_bounds_GPa": [11.4, 14.2], "universal_anisotropy_index": 1.3, "bulk_over_shear_modulus": 2.11, "young_moduli_along_x_y_z_GPa": [56.7, 44.1, 39.8], "linear_compressibilities_along_x_y_z_per_TPa": [8.9, 12.5, 17.0], "longitudinal_sound_speed_km_per_s": 4.12, "transverse_sound_speed_km_per_s": 2.22, "mean_sound_speed_km_per_s": 2.48, "debye_temperature_K": 307, "minimum_lattice_thermal_conductivity_W_per_m_K": 0.82}, "ground_state": {"method": "r²SCAN", "program": "dft", "energy_above_hull_meV_per_atom": 0, "magnetic_order": "none"}, "run_times": {"this_property": ["r²SCAN relaxation in a fixed cell for the elastic constants, 13 runs (22 atoms, 64 k-points): from 17 s (4 steps) to 54 s (7 steps) on 16 vCPUs (AMD EPYC), summing to 7.4 min."]}}